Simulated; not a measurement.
{"formula": "InAlN2", "space_group": "I-42d", "property": "point defect", "of": {"defect": "In on Al's site"}, "method": {"name": "DD-RSH-CAM supercell at one k-point, with the atoms held where r²SCAN left them after a search in PBEsol, and corrected for its size", "program": "VASP 6.6.1, with our DFT code for the band gap and the permittivities, and pydefect 0.10.1 for the correction", "known_error": "This sort of defect wasn't checked systematically, but donors' levels deeper than 0.1 eV were 0.4 eV from measured ones on average, and anion vacancies' 0.2 eV."}, "notes": ["Charges from +2 to −2 were calculated, in a supercell of 80 atoms whose images lie 10.3 Å apart. There, at one mean-value k-point, away from Γ, VASP relaxed twelve defect structures with PBEsol, and then, with r²SCAN, the best at each charge that the defect held. A relaxation stops, often at its first step in the second functional, once it is predicted to gain under 4 meV more in the first or 8 meV in the second, and that gain is counted. One that runs out of steps may have up to 50 meV left. The size correction (after Kumagai and Oba) uses a static permittivity of 10.1 to 10.4 by axis.", "An electron that might trap itself beside it wasn't sought.", "The remaining notes are on the crystal's structure and ground state.", "The gap in r²SCAN is typically 20 to 30% too narrow, by our tests."], "caution": "Some of these results are doubtful; see the notes after them.", "values": {"stable_charges": null, "transition_levels": null}, "structure": {"cell": {"a": 4.707, "c": 9.184}, "sites": [["In", "4a", 0, 0, 0], ["Al", "4b", 0, 0, 0.5], ["N", "8d", 0.2985, 0.25, 0.125]], "relaxed_in": "r²SCAN", "starting_structure": "a calculated one from the Alexandria database"}, "ground_state": {"method": "r²SCAN", "program": "our DFT code", "energy_above_hull_meV_per_atom": 35, "magnetic_order": "none"}, "notes_on_the_results": {"notes": ["VASP then ran DD-RSH-CAM on two of the defect's structures and on the perfect cell, with the atoms held. Those are the states that were stable in r²SCAN or might become so, and the hybrid hasn't tested any other charge. The valence-band top is the perfect cell's highest level, moved by r²SCAN's step from its k-point to the true top, and the gap of 2.9 eV is DD-RSH-CAM's by our DFT code. DD-RSH-CAM's share of exact exchange falls from 100% at short range to 18% at long range, which is the inverse of the crystal's electronic permittivity, and is half way between at 0.3 Å.", "Its levels in DD-RSH-CAM aren't settled, since at a charge of +1 a carrier has a wide orbital, which in so small a cell gains up to 0.3 eV too much by exchange with itself.", "Counting from the valence-band top, the study from r²SCAN's energies, in HSE06's gap of 2.5 eV, has no level in the gap.", "These further numbers aren't settled. By DD-RSH-CAM's own states, at +1 and 0, (+1/0) lies 0.20 eV above the valence-band top. The energy of so spread a hole depends on the cell. At its one k-point, the perfect crystal's highest filled level lies 0.17 eV below the valence-band top, and the hole gains up to 0.32 eV by exchange with itself.", "The remaining notes are on the crystal's structure and ground state.", "Another structure of this formula, one from the Materials Project in space group Pna2_1, lies 22 meV per atom below the crystal."]}, "run_times": {"this_property": ["Our DFT code, r²SCAN DFPT permittivity and Born charges with their ground state (8 atoms, 128 k-points, further k-points of its own for the field's response): 26 s on 4 vCPUs (AMD EPYC).", "Our DFT code, RPA@r²SCAN dielectric matrix at one q-point with its ground state (8 atoms, 9 k-points, 913 empty bands, 150 eV screening cutoff): 19 s on 16 vCPUs (AMD EPYC).", "Our DFT code, DD-RSH-CAM single point (8 atoms, 5×5×5 k-mesh): 19 s on 16 vCPUs (AMD EPYC).", "Our DFT code, r²SCAN single point (8 atoms, 5×5×5 k-mesh): 5 s on 4 vCPUs (AMD EPYC).", "Our DFT code, HSE06 single point (8 atoms, 5×5×5 k-mesh): 16 s on 16 vCPUs (AMD EPYC).", "Our DFT code, r²SCAN single point with band energies (8 atoms, 6×6×6 k-mesh, bands at 4 k-points): 7 s on 4 vCPUs (AMD EPYC).", "Our DFT code, r²SCAN DFPT Γ-point phonons, permittivity and Born charges with their ground state (8 atoms, 128 k-points, further k-points of its own for the field's response): 21 s on 16 vCPUs (AMD EPYC).", "pydefect, finite-size charge corrections, 15 runs: 2 to 3 s each on 4 vCPUs, summing to 31 s.", "Its runs, timed or not, include those on the perfect crystal, and the semilocal search for the defect's structures."]}}